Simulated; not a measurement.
{"formula": "Ni5Ge", "space_group": "Cmme", "property": "relaxed structure and formation energy", "method": {"name": "r²SCAN", "program": "dft", "known_error": "On magnetic metals in our tests, it missed measured formation enthalpies by 0.08 eV per atom and volumes by 2% on average. Its competing phases and elements may have used any of our builds. Put on one zero, their energies agreed within 0.13 meV per atom in nine of ten, but about one magnetic run in fifty ended in another state."}, "notes": ["A learned potential took the relaxation's first steps, and DFT finished it. No distortion of lower symmetry was looked for, except any that an order of spins or orbitals brings, so the crystal may be unstable against one.", "The hull is built from a list of measured and predicted phases of these elements, in the same method. Most of those were relaxed by a learned potential and then loosely by DFT, which in a few left the potential's cell as it was.", "In our tests the cohesive energies of 22 transition metals missed by 0.4 eV per atom on average, and a compound carries its elements' errors in proportion.", "The states at the Fermi level are averaged over about 0.1 eV.", "A label such as Ni1 counts that element's sites, in the structure's order.", "The formation energy is relative to ferromagnetic fcc Ni and diamond Ge.", "Our list of phases has no other structure of this formula, so none was compared.", "r²SCAN can give a metal moments that are too large, or that the real one lacks, and can choose the wrong order."], "structure": {"cell": {"a": 5, "b": 6.884, "c": 7.583}, "sites": [["Ni", "4a", 0.25, 0, 0], ["Ni", "4g", 0, 0.25, 0.1728], ["Ni", "4g", 0, 0.25, 0.4992], ["Ni", "8l", 0.25, 0, 0.3366], ["Ge", "4g", 0, 0.25, 0.8337]], "relaxed_in": "r²SCAN", "before_relaxation": {"source": "a calculated one, made by putting other elements into a structure from the Materials Project or the Crystallography Open Database and relaxing it with the learned potential PET-OMat", "space_group": "Cmme", "cell": {"a": 5.066, "b": 6.914, "c": 7.64}, "sites": [["Ni", "4a", 0.25, 0, 0], ["Ni", "4g", 0, 0.25, 0.1707], ["Ni", "4g", 0, 0.25, 0.4985], ["Ni", "8l", 0.25, 0, 0.3357], ["Ge", "4g", 0, 0.25, 0.8306]]}}, "values": {"formation_energy_eV_per_atom": -0.121, "energy_above_hull_meV_per_atom": 41, "cohesive_energy_eV_per_atom": 4.65, "band_gap_eV": 0.0, "states_at_fermi_level_per_eV_per_atom": 0.95, "unenhanced_sommerfeld_coefficient_mJ_per_K2_per_mol_of_atoms": 2.23, "density_g_per_cm3": 9.32, "volume_Å3_per_atom": 10.88, "magnetic_order": "antiferromagnetic", "kind_of_order_is_decided_in_this_method": true, "net_moment_μB_per_formula_unit": 0.0, "dimensions_of_bonding": 3, "is_polar": false, "nearest_neighbours_Å": {"Ni–Ni": 2.46, "Ni–Ge": 2.47}, "neighbours": {"Ni1": "4 Ge at 2.47 Å and 8 Ni (6 at 2.50 and 2 at 2.55 Å) [cuboctahedron]", "Ni2": "9 Ni (4 at 2.46, 1 at 2.48 and 4 at 2.50 Å) and 3 Ge (2 at 2.50 and 1 at 2.57 Å) [cuboctahedron]", "Ni3": "11 Ni (8 at 2.46, 1 at 2.48 and 2 at 2.50 Å) and 1 Ge at 2.54 Å [cuboctahedron]", "Ni4": "10 Ni at 2.46 to 2.55 Å and 2 Ge at 2.49 Å [cuboctahedron]", "Ge": "12 Ni at 2.47 to 2.57 Å [cuboctahedron]"}, "shortest_distances_of_other_pairs_Å": {"Ge–Ge": 3.55}, "lowest_mixture_of_other_formulas": [{"formula": "Ni3Ge", "space_group": "Pm-3m", "share_of_atoms": 0.667, "formation_energy_eV_per_atom": -0.244, "structure_is_from": "the Materials Project"}, {"formula": "Ni", "share_of_atoms": 0.333}], "energy_above_that_mixture_meV_per_atom": 41}, "notes_on_the_results": {"notes": ["The relaxed crystal is itself among the listed phases, one built by analogy with a form of Pd₅Ge."]}, "run_times": {"relaxation_and_ground_state": ["The learned potential PET-OMat, first guess at the structure, which DFT may not use (12 atoms): 6 s on 4 vCPUs (Intel Xeon).", "r²SCAN single point, 4 runs: from 10 s (12 atoms, 96 k-points, spin-polarised) to 2.4 min (24 atoms, 384 k-points, spin-polarised) on 4 vCPUs, summing to 4.2 min.", "r²SCAN single point, 6 runs (spin-polarised): from 14 s (12 atoms, 400 k-points, light settings) to 63 s (24 atoms, 200 k-points, light settings) on 16 vCPUs (AMD EPYC), summing to 2.9 min.", "r²SCAN relaxation (12 atoms, 288 k-points, spin-polarised, 6 steps): 47 s on 4 vCPUs (AMD EPYC 9R45).", "r²SCAN relaxation (24 atoms, 384 k-points, spin-polarised, 4 steps): 85 s on 16 vCPUs (AMD EPYC).", "r²SCAN single point, 25 runs (spin-polarised, light settings): from 36 s (12 atoms, 400 k-points) to 4.8 min (24 atoms, 200 k-points) on 16 vCPUs, summing to 43 min.", "r²SCAN single point, 2 runs (12 atoms, 400 k-points, spin-polarised, light settings): 2.6 to 15 min each on 4 vCPUs (Intel Xeon 6975P-C).", "r²SCAN single point (24 atoms, 200 k-points, spin-polarised, light settings): 14 s on one H100 GPU.", "r²SCAN single point with band energies (24 atoms, 384 k-points, bands at 187 k-points, spin-polarised): 73 s on 16 vCPUs (AMD EPYC).", "Together these used 14 vCPU-hours and 14 s of an H100."]}}